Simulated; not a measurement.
{"formula": "AgMn2Cl8", "space_group": "P-1", "property": "magnetic ground state among collinear orders", "method": {"name": "r²SCAN+U+rVV10 (U = 1.7 eV on Mn)", "program": "dft", "known_error": "On oxides and halides with a U in our tests, it told rightly whether a magnet has a net moment or is an antiferromagnet in 158 of 184, missed measured ordered moments by 0.3 μB on average, and gave an order to 10 of 11 that really have none. Its competing phases and elements may have used any of our builds. Put on one zero, their energies agreed within 0.13 meV per atom in nine of ten, but about one magnetic run in fifty ended in another state."}, "notes": ["The moments are spins alone, and a site's is that within a sphere whose radius is about 0.4 of its atom's shortest bond.", "A label such as Cl1 counts that element's sites, in the structure's order."], "caution": "Some of these results are doubtful; see the notes after them.", "structure": {"cell": {"a": 3.727, "b": 8.038, "c": 8.762, "alpha": 86.68, "beta": 83.4, "gamma": 88.83}, "sites": [["Ag", "1a", 0, 0, 0], ["Mn", "2i", 0.5368, 0.2686, 0.2732], ["Cl", "2i", 0.0347, 0.7032, 0.9454], ["Cl", "2i", -0.043, 0.7737, 0.5527], ["Cl", "2i", 0.4985, 0.5399, 0.2789], ["Cl", "2i", 0.5383, -0.0198, 0.2276]], "relaxed_in": "r²SCAN+U+rVV10 (U = 1.7 eV on Mn)", "starting_structure": "a calculated one from the Alexandria database"}, "values": {"magnetic_order": "antiferromagnetic", "kind_of_order_is_decided_in_this_method": true, "net_moment_μB_per_formula_unit": 0.0, "site_moments_μB": {"Ag": [0.35, -0.35], "Mn": [3.66, -3.66], "Cl1": [0.07, -0.07], "Cl2": [0.06, -0.06], "Cl4": [0.09, -0.09]}, "list_of_orders": [{"order": "the ground state's order (spins opposed in all of the Mn–Mn pairs at 3.73 Å, none at 5.60 Å, all at 5.68 Å and none at 5.93 Å)", "energy_meV_per_magnetic_atom": -17.7}, {"order": "spins opposed in all of the Mn–Mn pairs at 3.73 Å, all at 5.60 Å, none at 5.68 Å and none at 5.93 Å", "energy_meV_per_magnetic_atom": -16.8}, {"order": "spins opposed in all of the Mn–Mn pairs at 3.73 Å, none at 5.60 Å, all at 5.68 Å and all at 5.93 Å", "energy_meV_per_magnetic_atom": -14.9}, {"order": "spins opposed in all of the Mn–Mn pairs at 3.73 Å, all at 5.60 Å, none at 5.68 Å and all at 5.93 Å", "energy_meV_per_magnetic_atom": -13.8}, {"order": "parallel spins on Mn with Ag opposed", "energy_meV_per_magnetic_atom": 0}]}, "ground_state": {"method": "r²SCAN+U+rVV10", "program": "dft", "energy_above_hull_meV_per_atom": 45}, "notes_on_the_results": {"notes": ["By their coarse meshes of k-points, the list's energies can be several meV off.", "The crystal's relaxation moved far from the starting structure.", "Spins are opposed in all of the Mn–Mn pairs at 3.73 Å. The spins form (1 −1 0) layers 1.6 to 1.8 Å apart, two up and two down.", "This is the lowest state found from 49 collinear starts. The list's distances and energies, per Mn, are from rougher runs with fewer k-points, on the structure relaxed from parallel spins. With the two compared states relaxed and with the full k-points, this state lies 9.8 meV per Mn below parallel spins. The list leaves out further states, from −13.5 up.", "The electrons with a U may settle in several states, and this is the lowest that a search found in this cell.", "The crystal has moments on Ag, which has no U, and in our tests on such compounds the gap in r²SCAN+U+rVV10 was typically a third of HSE06's."]}}